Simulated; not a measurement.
{"material": "amorphous SiO₂/largely crystalline HfO₂ with an oxide layer of 50% Mo and 50% Ta", "family": "dipole layers between amorphous silica and largely crystalline hafnia", "design": {"dopant": "Mo", "codopant": "Ta", "share": 50}, "added_cations_1e14_per_cm2": {"Mo": 3.63, "Ta": 3.63}, "method": "Learned potentials made this structure. NEP89 quenched the two films, and PET-MAD relaxed them, and then, with every mass set to 25 u, melted the middle of the stack at 5000 K, held it at 3200 K for 4.5 ps, cooled it to 1400 K in 9 ps and then to 100 K, and relaxed it. r²SCAN at 500 eV (PAW, Γ point, dipole correction) then relaxed it for up to 12 steps, towards 0.12 eV/Å. Atoms tagged 0 stayed where the potentials put them, and those tagged 2 moved as one body. The undoped stacks' and crystalline oxides' values were calculated beforehand in the DFT code, with the same PAW files. A threshold shift is the vacuum step of a blank, which is the same stack with a layer of HfO₂, less this stack's.", "check_against_measurements": "This method missed its check: for six elements, differences between mean shifts were 0.32 V off, where 0.25 was allowed and predicting no change gives 0.44. That supports a large change's direction, and not its size. The other quantities are unchecked. No measured shift was compared for Mo.", "limits": "There is no silicon channel, gate metal or fixed charge, and the layer was put at the interface by hand. The potentials have no explicit long-range electrostatics. PET-MAD's energies favour large dipoles more than r²SCAN's do, so it probably exaggerates differences between layers. The slab's free faces can set its gap. The melt's height is fixed by an assumed volume for each oxide, which the added thickness mostly repeats.", "note": "This is one small glass. Its step scatters from glass to glass by 0.6 to 1.2 V, depending on the layer, so only the mean of many is a prediction. A state's shares are as the DFT code divides it among the atoms, and another division would give other shares.", "zero_of_the_shifts": "The blank only adds HfO₂ to HfO₂, which should shift nothing, yet its vacuum step lies 0.26 ± 0.05 V from that of the stack with no layer, for an unknown cause. So the zero of these shifts is unsure by about that much, and those from the blank were mostly more negative than the measured ones.", "threshold_shift_of_all_cells_V": {"mean": -0.344, "standard_error": 0.074, "cells": 125, "mean_from_the_stack_with_no_layer": -0.078}, "r2SCAN": {"vacuum_step_hafnia_less_silica_eV": -1.796, "slab_gap_eV": 3.004, "highest_filled_state_shares": {"O": 0.97, "Si": 0.0, "Hf": 0.0, "Ta": 0.0, "Mo": 0.02}, "lowest_empty_state_shares": {"O": 0.37, "Si": 0.0, "Hf": 0.02, "Ta": 0.06, "Mo": 0.56}, "threshold_shift_V": 0.212, "largest_force_left_eV_per_angstrom": 0.061, "dopants": {"Mo": {"effective_coordination_number": 3.69, "oxygen_bond_angstrom": 1.774, "share_of_its_oxygens_on_Si": 0.06, "share_of_its_oxygens_on_Hf": 0.19}, "Ta": {"effective_coordination_number": 5.43, "oxygen_bond_angstrom": 1.956, "share_of_its_oxygens_on_Si": 0.05, "share_of_its_oxygens_on_Hf": 0.53}}, "Si_O_Si_bridges": 47, "oxygens_on_one_Si": 2, "O_O_bonds": 0}, "structure_from_the_learned_potentials": {"cell_angstrom": [10.5, 10.5, 30.0], "elements": "O O Si O O O O Si O O O Si O O O Si O Si Si O O O O O O O Si O Si Si O O O Si O O Si O Si O Si O O O O Si O O Si O Si O O O O Si O O Si O O Si Si O O Si Si O Si Si O O O Hf O Hf O Hf Hf Hf Hf Hf O O O O O Hf O O O O O O O Hf O Hf O Hf O Hf O O Hf O Hf O Hf O O O Hf O O O O Hf O O O O O Hf O Hf Hf O O O Hf O Hf O O O O Hf O Hf O O O O O O Ta O O O Mo Ta Ta O O Mo O O O Ta Mo O O O O O O O Mo O O O O O", "tags": "011101100111100111110100110110010101000001100110000011000111101100001101111222121222221211121211222122211122121111222122121211211211111122222121111111111111111111111111111111", "positions_angstrom": [[8.967, 6.445, 8.094], [9.953, 9.827, 12.396], [0.708, 3.17, 13.168], [4.941, 6.71, 9.693], [9.405, 0.626, 7.98], [8.365, 6.077, 12.316], [9.184, 4.837, 10.169], [9.169, 3.607, 6.225], [5.308, 5.463, 5.266], [5.85, 2.385, 13.236], [7.618, 8.694, 12.427], [7.389, 7.242, 11.746], [3.46, 7.797, 11.504], [7.286, 8.563, 7.858], [1.901, 3.538, 7.507], [0.636, 0.268, 11.806], [8.335, 10.341, 10.377], [2.063, 4.382, 8.865], [9.613, 10.319, 9.357], [2.836, 9.503, 9.621], [4.008, 9.13, 7.347], [3.682, 4.625, 8.926], [6.119, 5.39, 7.699], [0.86, 5.498, 8.767], [4.578, 10.355, 11.289], [7.827, 0.863, 12.691], [3.455, 10.267, 8.342], [7.883, 3.465, 11.981], [3.264, 9.381, 11.203], [6.698, 5.622, 6.147], [3.082, 10.198, 5.185], [0.36, 0.428, 10.195], [2.336, 0.606, 7.518], [8.401, 10.027, 11.986], [7.866, 4.524, 5.8], [0.498, 1.695, 12.543], [9.377, 0.523, 6.353], [7.292, 7.122, 5.791], [1.704, 3.716, 5.904], [3.676, 7.601, 5.051], [1.979, 0.696, 5.924], [2.042, 10.04, 12.039], [5.873, 6.773, 12.064], [3.804, 6.419, 7.231], [4.608, 0.813, 8.865], [3.018, 3.715, 11.473], [6.321, 1.777, 10.691], [8.884, 2.026, 5.901], [8.414, 7.812, 8.768], [9.402, 3.874, 7.81], [4.685, 5.792, 8.422], [0.396, 0.261, 5.776], [1.836, 3.742, 10.334], [2.273, 3.526, 12.907], [2.661, 4.949, 5.342], [9.754, 5.168, 8.715], [0.123, 4.007, 5.543], [10.316, 4.303, 12.444], [7.014, 2.127, 12.102], [3.853, 5.118, 11.592], [7.71, 7.43, 10.17], [7.172, 8.71, 6.224], [8.93, 4.675, 11.741], [3.879, 2.411, 11.043], [8.358, 9.813, 5.855], [4.127, 9.036, 5.73], [3.829, 6.07, 5.648], [2.122, 2.226, 5.348], [4.488, 6.579, 11.256], [4.82, 1.227, 10.446], [5.762, 9.239, 5.558], [9.734, 8.744, 8.959], [7.322, 4.406, 21.223], [7.448, 3.302, 19.454], [6.092, 1.825, 16.236], [3.882, 9.365, 23.414], [0.381, 5.484, 24.894], [2.13, 1.528, 24.517], [3.838, 8.38, 19.651], [7.378, 4.121, 23.424], [5.558, 5.75, 20.805], [2.131, 6.781, 24.522], [9.121, 5.531, 22.942], [7.383, 7.929, 24.949], [9.118, 0.28, 22.931], [0.38, 7.927, 24.945], [3.736, 9.626, 21.263], [0.38, 4.118, 23.419], [7.444, 9.68, 21.165], [3.86, 9.627, 17.75], [7.464, 1.768, 21.012], [5.633, 8.251, 23.133], [2.22, 4.324, 19.323], [2.129, 5.53, 22.939], [9.21, 4.465, 19.507], [0.421, 8.286, 19.548], [7.378, 2.676, 24.946], [7.38, 9.367, 23.414], [9.127, 3.005, 23.13], [9.125, 5.874, 20.907], [9.129, 8.251, 23.13], [0.379, 9.366, 23.416], [7.375, 0.234, 24.888], [0.464, 6.874, 21.066], [7.263, 8.289, 19.531], [0.403, 9.637, 21.255], [9.126, 1.53, 24.516], [5.628, 3.004, 23.133], [2.061, 0.554, 20.878], [5.632, 5.533, 22.94], [3.929, 1.654, 20.846], [7.816, 4.171, 17.417], [0.383, 3.214, 19.568], [5.564, 4.355, 19.27], [3.882, 0.231, 24.887], [2.132, 3.001, 23.127], [0.38, 2.674, 24.94], [9.152, 0.561, 20.759], [5.627, 0.281, 22.929], [3.881, 7.926, 24.944], [5.49, 7.27, 19.296], [2.13, 8.251, 23.13], [3.87, 6.894, 21.147], [5.632, 6.78, 24.527], [5.569, 9.802, 19.391], [3.898, 3.113, 19.441], [5.628, 1.527, 24.517], [5.613, 5.843, 16.475], [3.904, 4.324, 21.251], [0.372, 0.233, 24.887], [5.775, 0.666, 20.864], [9.084, 1.899, 19.048], [2.175, 5.749, 20.818], [1.975, 9.807, 19.227], [9.445, 9.862, 19.102], [0.473, 4.38, 21.295], [7.377, 5.484, 24.904], [9.129, 6.781, 24.526], [3.877, 2.673, 24.946], [3.88, 4.118, 23.421], [2.127, 0.278, 22.934], [0.213, 7.802, 17.439], [3.88, 5.483, 24.896], [2.205, 7.237, 19.292], [7.313, 10.317, 17.803], [5.889, 1.841, 19.049], [9.135, 0.342, 17.304], [4.464, 3.816, 15.196], [4.018, 9.214, 13.605], [2.538, 0.017, 15.734], [7.286, 5.874, 16.557], [2.365, 0.46, 17.619], [5.5, 0.36, 17.556], [7.317, 4.2, 14.978], [9.116, 7.446, 19.635], [3.843, 9.218, 15.285], [0.334, 1.707, 21.028], [9.147, 9.403, 16.074], [0.526, 0.578, 17.264], [9.596, 3.668, 16.217], [5.934, 3.058, 14.956], [8.797, 1.871, 16.269], [3.434, 7.652, 15.769], [7.599, 7.089, 17.816], [7.91, 7.073, 15.274], [2.002, 1.822, 19.154], [0.294, 7.635, 14.636], [0.203, 3.247, 14.714], [9.751, 7.582, 15.935], [9.609, 5.592, 16.173], [0.314, 3.434, 17.504], [3.874, 1.693, 17.614], [7.253, 6.917, 21.046], [5.505, 9.861, 15.898]]}, "structure_after_r2SCAN": {"cell_angstrom": [10.5, 10.5, 30.0], "elements": "O O Si O O O O Si O O O Si O O O Si O Si Si O O O O O O O Si O Si Si O O O Si O O Si O Si O Si O O O O Si O O Si O Si O O O O Si O O Si O O Si Si O O Si Si O Si Si O O O Hf O Hf O Hf Hf Hf Hf Hf O O O O O Hf O O O O O O O Hf O Hf O Hf O Hf O O Hf O Hf O Hf O O O Hf O O O O Hf O O O O O Hf O Hf Hf O O O Hf O Hf O O O O Hf O Hf O O O O O O Ta O O O Mo Ta Ta O O Mo O O O Ta Mo O O O O O O O Mo O O O O O", "tags": "011101100111100111110100110110010101000001100110000011000111101100001101111222121222221211121211222122211122121111222122121211211211111122222121111111111111111111111111111111", "positions_angstrom": [[8.967, 6.445, 8.094], [9.985, 9.829, 12.423], [0.811, 3.168, 13.198], [4.916, 6.74, 9.679], [9.405, 0.626, 7.98], [8.365, 6.024, 12.319], [9.26, 4.827, 10.196], [9.169, 3.607, 6.225], [5.308, 5.463, 5.266], [6.042, 2.478, 13.421], [7.67, 8.647, 12.437], [7.418, 7.206, 11.741], [3.482, 7.827, 11.54], [7.286, 8.563, 7.858], [1.901, 3.538, 7.507], [0.658, 0.275, 11.824], [8.355, 10.342, 10.409], [2.062, 4.386, 8.86], [9.618, 10.326, 9.366], [2.823, 9.499, 9.613], [4.008, 9.13, 7.347], [3.684, 4.623, 8.921], [6.119, 5.39, 7.699], [0.86, 5.498, 8.767], [4.565, 10.362, 11.294], [7.833, 0.809, 12.751], [3.455, 10.267, 8.342], [7.992, 3.387, 11.952], [3.259, 9.39, 11.181], [6.698, 5.622, 6.147], [3.082, 10.198, 5.185], [0.368, 0.425, 10.214], [2.336, 0.606, 7.518], [8.429, 9.999, 12.012], [7.866, 4.524, 5.8], [0.541, 1.703, 12.564], [9.377, 0.523, 6.353], [7.292, 7.122, 5.791], [1.704, 3.716, 5.904], [3.676, 7.601, 5.051], [1.979, 0.696, 5.924], [2.069, 10.041, 12.064], [5.893, 6.763, 12.046], [3.804, 6.419, 7.231], [4.608, 0.813, 8.865], [3.053, 3.734, 11.438], [6.323, 1.757, 10.789], [8.884, 2.026, 5.901], [8.414, 7.812, 8.768], [9.402, 3.874, 7.81], [4.685, 5.792, 8.422], [0.396, 0.261, 5.776], [1.845, 3.743, 10.33], [2.358, 3.524, 12.884], [2.661, 4.949, 5.342], [9.754, 5.168, 8.715], [0.123, 4.007, 5.543], [10.35, 4.294, 12.549], [7.061, 2.109, 12.178], [3.861, 5.147, 11.565], [7.719, 7.411, 10.167], [7.172, 8.71, 6.224], [8.995, 4.64, 11.764], [3.911, 2.434, 11.008], [8.358, 9.813, 5.855], [4.127, 9.036, 5.73], [3.829, 6.07, 5.648], [2.122, 2.226, 5.348], [4.502, 6.605, 11.25], [4.835, 1.227, 10.45], [5.762, 9.239, 5.558], [9.73, 8.749, 8.97], [8.075, 4.074, 21.437], [8.159, 2.982, 19.678], [6.721, 1.621, 16.337], [4.647, 9.044, 23.617], [1.145, 5.163, 25.097], [2.894, 1.208, 24.72], [4.644, 8.069, 19.83], [8.142, 3.8, 23.627], [6.346, 5.456, 21.02], [2.895, 6.46, 24.725], [9.885, 5.21, 23.145], [8.147, 7.608, 25.152], [9.883, -0.04, 23.134], [1.145, 7.606, 25.148], [4.563, 9.324, 21.434], [1.144, 3.797, 23.622], [8.177, 9.356, 21.409], [4.573, 9.333, 17.954], [8.18, 1.441, 21.188], [6.398, 7.93, 23.336], [2.973, 4.035, 19.535], [2.894, 5.209, 23.142], [9.939, 4.073, 19.723], [1.166, 7.974, 19.762], [8.142, 2.355, 25.15], [8.144, 9.046, 23.617], [9.891, 2.684, 23.333], [9.924, 5.506, 21.106], [9.894, 7.93, 23.333], [1.143, 9.045, 23.619], [8.139, -0.087, 25.091], [1.231, 6.575, 21.29], [8.12, 7.965, 19.767], [1.126, 9.327, 21.45], [9.89, 1.209, 24.719], [6.393, 2.683, 23.336], [2.802, 0.261, 21.086], [6.396, 5.212, 23.144], [4.672, 1.346, 21.084], [8.534, 4.086, 17.579], [1.161, 2.911, 19.732], [6.331, 4.066, 19.489], [4.646, -0.09, 25.09], [2.896, 2.68, 23.33], [1.145, 2.353, 25.143], [9.87, 0.238, 20.963], [6.392, -0.04, 23.132], [4.645, 7.605, 25.148], [6.307, 6.962, 19.538], [2.895, 7.93, 23.333], [4.645, 6.589, 21.344], [6.396, 6.459, 24.73], [6.396, 9.489, 19.504], [4.659, 2.803, 19.677], [6.392, 1.206, 24.72], [6.344, 5.883, 16.584], [4.669, 4.018, 21.455], [1.136, -0.088, 25.09], [6.489, 0.308, 21.035], [9.796, 1.548, 19.227], [2.946, 5.457, 21.02], [2.702, 9.518, 19.461], [9.981, 9.468, 19.332], [1.225, 4.073, 21.48], [8.141, 5.163, 25.107], [9.893, 6.46, 24.729], [4.641, 2.352, 25.15], [4.645, 3.797, 23.624], [2.892, -0.042, 23.137], [1.067, 7.672, 17.628], [4.644, 5.162, 25.099], [2.969, 6.956, 19.516], [8.0, 10.256, 17.822], [6.545, 1.561, 19.261], [9.837, 0.165, 17.518], [5.076, 3.748, 15.745], [4.521, 9.083, 13.677], [3.15, -0.271, 15.951], [8.013, 5.826, 16.66], [3.082, 0.157, 17.832], [6.182, 0.109, 17.656], [7.848, 4.064, 15.17], [9.923, 6.981, 19.741], [4.453, 8.994, 15.356], [1.062, 1.39, 21.191], [9.906, 9.202, 16.282], [1.231, 0.347, 17.624], [10.223, 3.544, 16.486], [6.44, 2.963, 15.18], [9.523, 1.7, 16.509], [4.095, 7.397, 15.765], [8.358, 7.079, 17.897], [8.699, 6.904, 15.362], [2.797, 1.542, 19.396], [1.117, 7.516, 14.852], [0.527, 3.213, 14.794], [10.575, 7.429, 16.148], [10.369, 5.493, 16.432], [1.036, 3.224, 17.678], [4.565, 1.404, 17.76], [8.081, 6.587, 21.267], [6.114, 9.63, 16.002]]}, "run_times": ["melt and quench of 2 cells with the learned potential PET-MAD, 64 runs (174 atoms): 3,138 to 5,772 s each on 4 vCPUs (AMD EPYC, Intel Xeon).", "r²SCAN relaxation, 128 runs (174 atoms): 139 to 947 s each on 16 vCPUs (AMD EPYC, Intel Xeon).", "HSE06 single point, 4 runs (174 atoms): 534 to 1,585 s each on 16 vCPUs (AMD EPYC, Intel Xeon)."]}